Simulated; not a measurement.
{"formula": "Pt2AuIn4", "space_group": "R-3m", "property": "optical response and colour of a metal", "method": {"name": "r²SCAN", "program": "dft", "known_error": "In our tests on 21 metals, its reflectance near 633 nm missed the measured one by 4 percentage points in the median, but by 19 to 28 in copper, TiN and AuAl₂, and in an earlier test by 38 in VN."}, "notes": ["The spectrum is that of independent particles, without local fields or spin–orbit coupling. The free electrons' damping isn't calculated, but taken as 0.1 eV. The transitions between bands are smeared by 0.1 eV, and their lifetimes, which would smooth peaks and dips, are left out.", "A reflectance is a flat surface's at normal incidence, and the colour is that of its mirror reflection in daylight. They and ε are means over polarisations. The film is free-standing and has that mean ε, and the sunlight is AM1.5G. The sphere is far smaller than the wavelength, and a value for a range is a mean over photon energy. The dip is the lowest clear local minimum from 390 to 750 nm, and its place is only rough.", "The lowest plasmon is taken as the first energy at which ε₁ rises through zero with an ε₂ under 2, or under 5 if that zero is sharp. The strongest peak of energy loss can lie far higher. Over 8 eV ε₁ often grazes zero, so the plasmon can be many eV wide, and another zero could have counted. Its energy hasn't been tested against measurement."], "values": {"unscreened_plasma_energy_of_free_electrons_eV": 6.46, "least_unscreened_plasma_energy_over_polarisations_eV": 5.65, "polarisation_of_plasmon_and_onset": "across c", "lowest_plasmon_eV": 10.2, "interband_onset_eV": null, "reflectance_percent": {"450 nm": 52, "550 nm": 58, "633 nm": 61, "650 nm": 64}, "permittivity_at_633_nm": {"ε1": -9.1, "ε2": 10}, "dip_in_reflectance": {"wavelength_nm": 450, "reflectance_percent": 52}, "interband_ε2": {"0.5 eV": 72, "0.75 eV": 47, "1 eV": 35, "1.25 eV": 18, "1.5 eV": 12, "2 eV": 9.4, "3 eV": 14, "5 eV": 4.8}, "plasmonic_quality_−ε1/ε2_at_633_nm": 0.91, "colour_CIELAB": {"L*": 80, "a*": 0, "b*": 4, "C*": 4}, "sunlight_absorbed_by_an_opaque_piece_percent": 29, "daylight_through_a_10_nm_film_percent": 36, "width_of_hyperbolic_range_eV": 0.0, "absorption_of_a_small_sphere_in_water_um2_per_um3": {"400 to 700 nm": 20, "700 to 1350 nm": 4.1}, "mean_interband_ε2_from_800_to_2500_nm": 34}, "structure": {"cell": {"a": 4.301, "c": 28.457}, "sites": [["Pt", "6c", 0, 0, 0.0976], ["Au", "3a", 0, 0, 0], ["In", "6c", 0, 0, 0.1974], ["In", "6c", 0, 0, 0.386]], "relaxed_in": "r²SCAN", "starting_structure": "a calculated one from the Alexandria database"}, "ground_state": {"method": "r²SCAN", "program": "dft", "energy_above_hull_meV_per_atom": 32, "magnetic_order": "none"}, "notes_on_the_results": {"notes": ["The free electrons' plasma energy is 6.46 eV (6.8 across c and 5.7 along c). The plasmon is given for light polarised across c, where the crystal conducts best. With the transitions between bands, the lowest plasmon lies at 10.20 eV, where that polarisation's ε₁ rises through zero and ε₂, with the free electrons' part, is 1.9.", "Up to 8 eV, the mean ε₂ of the transitions between bands has a local peak of 14 at 2.9 eV. For light polarised across c, the ε₂ of the transitions between bands is already over 1 at 0.3 eV, the lowest energy that is looked at, so no onset is given. A clear window, in which it stays under 1 just above the plasmon, is looked for only where the plasmon lies under 5 eV.", "At 633 nm, by axis, ε is −14 + 12i across c and −0.18 + 6.8i along c. Depending on the polarisation, it reflects 73% across c and 36% along c, a contrast of 37 points.", "The absorption of a small sphere of it in water has no strong, clear peak between 0.5 and 5 eV, but rises to 99 μm² per μm³ by 5 eV. The sphere's plasmon needs ε₁ near −3.5 and a small ε₂.", "From 1.97 eV to 2.86 eV, ε₁ is negative for one polarisation and positive for another. But to count as hyperbolic it has to be larger in size than ε₂ in both, and no such range is 0.05 eV wide. Within that stretch it comes nearest at 2.20 eV, where ε is −9.9 + 10i across c and 6.2 + 11i along c."]}, "run_times": {"this_property": ["r²SCAN single point with independent-particle optics (7 atoms, 400 k-points, 54 empty bands, k·p interpolation between the k-points): 15 min on 4 vCPUs (AMD EPYC)."]}}